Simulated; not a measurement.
{"formula": "Cu8SiSe6", "space_group": "Pmn2_1", "property": "effective masses", "method": {"name": "r²SCAN without spin–orbit coupling or phonons, as the bare bands' conductivity masses, averaged over each edge's carriers at 300 K", "program": "The DFT code and BoltzTraP2 26.3.1"}, "notes": ["A carrier's mass is the harmonic mean over directions.", "The distance to the next band is the least at one k-point, among the states within 0.1 eV of the edge.", "The remaining notes are on the crystal's structure and ground state.", "r²SCAN puts Cu's and Ag's filled d levels too high, so such a compound's gap is typically 0.6 to 1.1 eV too narrow, and can close."], "caution": "Some of these results are doubtful; see the notes after them.", "values": {"electron_mass_mₑ": 0.19, "electron_masses_by_direction_mₑ": {"along b": 0.17, "along c": 0.18, "along a": 0.22}, "electron_density_of_states_mass_mₑ": 0.17, "effective_density_of_conduction_states_at_300_K_per_cm3": 1.8e+18, "conduction_bottom_at": "Γ", "distance_to_the_next_conduction_band_eV": 0.75, "hole_mass_mₑ": 1.0, "hole_masses_by_direction_mₑ": {"along b": 0.51, "along c": 1.4, "along a": 3.3}, "hole_density_of_states_mass_mₑ": 1.5, "effective_density_of_valence_states_at_300_K_per_cm3": 4.7e+19, "valence_top_at": "Γ", "distance_to_the_next_valence_band_eV": 0.06}, "structure": {"cell": {"a": 7.23, "b": 7.201, "c": 10.213}, "sites": [["Cu", "2a", 0, 0.0866, 0], ["Cu", "2a", 0, 0.2516, 0.442], ["Cu", "4b", 0.2176, 0.601, 0.8134], ["Cu", "4b", 0.1886, 0.6492, 0.1274], ["Cu", "4b", 0.1868, 0.0032, 0.2069], ["Si", "2a", 0, 0.7547, 0.4762], ["Se", "2a", 0, 0.2838, 0.207], ["Se", "2a", 0, 0.5035, 0.6096], ["Se", "2a", 0, 0.7589, 0.9555], ["Se", "2a", 0, 1.0077, 0.6029], ["Se", "4b", 0.2396, 0.2519, 0.8557]], "relaxed_in": "r²SCAN", "starting_structure": "a measured one from the Crystallography Open Database"}, "ground_state": {"method": "r²SCAN", "program": "dft", "energy_above_hull_meV_per_atom": 74, "magnetic_order": "none"}, "notes_on_the_results": {"notes": ["The gap of these bands, 0.59 eV, is well under HSE06's with spin–orbit coupling, 1.28, so a light band's mass is probably too light."], "on_the_method": {"known_error": "These bands' gap is far from HSE06's, which our tests don't cover, and a light band's mass can then be off by a factor of two or more."}}, "run_times": {"this_property": ["r²SCAN single point with band energies, 7 runs (30 atoms, 54 k-points): from 21 s (bands at 1 k-point) to 3.8 min (bands at 320 k-points) on 16 vCPUs (AMD EPYC), summing to 13 min.", "BoltzTraP2, band interpolation and Boltzmann transport (30 atoms, 7 bands, 482 irreducible k-points): 8 s on 4 vCPUs (AMD EPYC).", "Together these used 3.5 vCPU-hours."]}}